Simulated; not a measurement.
{"material": "amorphous Zr₅₀La₃₄Ge₁₆ oxide", "family": "optical oxide films and glasses", "design": {"base": "Zr", "second": "La", "second_percent": 34, "third": "Ge", "third_percent": 16, "fourth": null, "fourth_percent": 0}, "nominal_atomic_percent": {"Ge": 5.65, "La": 12.01, "O": 64.66, "Zr": 17.67}, "method": "One cell of this glass, which learned potentials quenched from the melt and DFT then relaxed. One cell's values scatter about the glass's. Springs kept the hot anions from pairing. So fast a quench leaves more disorder than a real glass has, and the composition may really crystallise or unmix. VASP then calculated the cells in r²SCAN+rVV10 at one k-point, without spin. A cell counts as relaxed if no force is over 0.15 eV/Å. A learned potential proposes how the ions follow a strain or a field, and directions in which it slides are pinned. That can leave one cell's modulus a fifth too high. The moduli are Voigt's averages, an upper bound. Neighbours are counted within 1.32 times the cation's usual distance to its three nearest anions, and their means are over the cations. The mean bond length averages each kind of bond's median. The formation energy is from the elements' crystals and molecules, whose runs had their own cutoff and k-meshes, with no correction. The electrons' responses are plain r²SCAN's. The spectrum is of independent electrons on a finer mesh, with the empty bands raised by HSE06's shift. Tauc's line is fitted where α is 30,000 to 200,000 per cm, and no gap is given where it ends well below the cells' lowest transitions. The index is at 633 nm, from ε∞ in a finite field, with that spectrum's dispersion.", "check_against_measurements": {"summary": "Against measurements on dense films and bulk glasses of oxides and oxynitrides, this method's mean error, and its root-mean-square error in a change, were: density 1% low and 5% (45 cases); Young's modulus 18% low and 21% (29 cases); index 1% high and 3% (34 cases); dielectric constant κ 3% low and 37% (76 cases); Tauc gap 13% low and 23% (31 cases, and 1 with no value). Over amorphous materials of all sorts, they were 1% high and 2% for 50 bond lengths, and 1% high and 13% for 53 coordination numbers. No formation energy or thermal conductivity was compared.", "properties": {"density": {"bar": "met", "least_change_taken_as_resolved": "12%"}, "Young's modulus": {"bar": "missed, with an error in a change of 21% (23% among films), against a bar of 11% and 64% for predicting no change", "least_change_taken_as_resolved": "26%"}, "refractive index": {"bar": "missed, with an error in a change of 4.1% among films, against a bar of 3.5% and 19% for predicting no change", "least_change_taken_as_resolved": "7%"}, "dielectric constant κ": {"bar": "missed, with an error in a change of 37% (45% among films), against a bar of 15% and 90% for predicting no change", "least_change_taken_as_resolved": "57%"}, "Tauc gap": {"bar": "missed, with an error in a change of 23%, against a bar of 9% and 39% for predicting no change", "least_change_taken_as_resolved": "26%"}, "mean bond length": {"bar": "missed, with an error in a change of 2.7% among films, against a bar of 2% and 22% for predicting no change", "least_change_taken_as_resolved": "4%"}, "mean coordination number": {"bar": "missed, with an error in a change of 13% (15% among films), against a bar of 10% and 69% for predicting no change", "least_change_taken_as_resolved": "17%"}}}, "known_limit": "In the comparison with measurements, five of nine films with much La or Zr had a calculated κ of 1.6 to 1.8 times the measured one, though two of LaLuO₃ had a third too little. So a rise in κ that comes from adding either may not be real.", "atoms_in_the_cell": {"Ge": 6, "La": 12, "O": 64, "Zr": 17}, "density_g_per_cm3": 5.623, "youngs_modulus_gpa": 94.986, "mean_coordination": 6.314, "mean_bond_length_angstrom": 2.247, "formation_energy_ev_per_atom": -3.38, "static_dielectric_constant": 20.31, "refractive_index": 2.067, "tauc_gap_ev": 5.395, "bulk_modulus_gpa": 84.772, "shear_modulus_gpa": 36.164, "electronic_dielectric_constant": 4.142, "hse06_gap_between_levels_at_gamma_ev": 5.187, "failures": [], "structure_from_the_learned_potential": {"cubic_cell_side_angstrom": 11.145, "positions_angstrom": {"Ge": [[0.989, 8.266, 4.445], [2.021, 1.384, 0.26], [3.405, 6.159, 4.369], [8.365, 8.264, 0.949], [1.834, 3.868, 7.233], [6.044, 4.252, 0.207]], "La": [[5.674, 8.617, 9.972], [10.988, 5.845, 2.035], [5.048, 1.562, 10.204], [5.224, 5.327, 7.703], [8.128, 2.8, 7.786], [6.736, 10.951, 2.062], [8.711, 5.847, 9.847], [11.081, 10.479, 2.134], [2.982, 0.639, 4.594], [8.207, 5.067, 4.899], [2.445, 7.604, 7.819], [5.107, 8.648, 4.702]], "O": [[8.974, 9.464, 2.073], [3.54, 3.92, 7.462], [0.36, 1.864, 0.342], [1.049, 9.743, 8.509], [7.041, 7.2, 0.346], [10.766, 4.909, 11.082], [6.599, 8.627, 2.646], [7.698, 9.726, 11.061], [6.978, 9.252, 5.875], [9.944, 10.671, 6.011], [9.791, 7.584, 0.093], [1.248, 3.69, 2.831], [1.793, 8.656, 0.985], [1.211, 5.531, 7.244], [2.604, 0.713, 9.906], [1.299, 7.315, 9.836], [7.607, 0.968, 6.482], [1.394, 3.087, 5.722], [4.678, 0.873, 8.075], [6.86, 6.897, 4.382], [4.426, 6.965, 3.185], [8.619, 1.246, 0.976], [4.015, 10.177, 6.272], [6.005, 4.098, 9.607], [3.904, 6.773, 5.951], [7.645, 4.752, 0.764], [10.584, 10.336, 11.015], [10.652, 8.292, 3.526], [8.551, 6.909, 2.456], [4.865, 5.178, 1.11], [9.568, 3.93, 2.857], [1.599, 0.503, 6.775], [3.118, 2.751, 0.421], [7.316, 1.955, 3.537], [7.275, 1.223, 9.486], [2.184, 0.29, 1.62], [3.709, 9.253, 8.862], [9.456, 9.884, 8.691], [5.12, 1.294, 5.327], [10.669, 1.256, 3.76], [6.665, 4.458, 3.169], [9.073, 5.082, 7.348], [2.173, 5.591, 1.277], [10.624, 5.276, 4.886], [6.138, 2.619, 0.912], [4.051, 2.301, 3.097], [3.977, 6.582, 9.451], [7.092, 7.188, 8.389], [1.787, 6.721, 3.927], [6.381, 3.931, 6.036], [4.871, 10.728, 0.396], [1.882, 9.655, 3.861], [10.068, 1.323, 8.845], [8.017, 10.527, 3.974], [0.736, 8.033, 6.145], [9.043, 7.552, 5.803], [9.981, 7.44, 8.411], [4.336, 8.1, 0.723], [9.402, 2.804, 5.588], [6.729, 9.899, 8.294], [3.791, 4.499, 4.118], [1.01, 3.196, 8.609], [8.991, 3.553, 9.746], [4.465, 10.367, 3.193]], "Zr": [[10.947, 8.711, 9.869], [6.355, 6.469, 2.329], [5.559, 2.969, 4.335], [5.949, 11.069, 6.816], [10.883, 3.186, 10.102], [11.065, 3.237, 4.347], [8.062, 3.007, 1.924], [3.081, 3.894, 2.134], [8.924, 0.881, 4.894], [2.962, 10.909, 8.104], [10.539, 6.322, 6.687], [10.947, 11.105, 7.611], [8.393, 8.464, 3.98], [3.479, 9.756, 1.545], [8.168, 8.626, 7.489], [2.8, 6.995, 0.043], [8.783, 0.2, 10.26]]}}, "structure_relaxed_by_dft": {"cubic_cell_side_angstrom": 11.137, "positions_angstrom": {"Ge": [[0.983, 8.269, 4.432], [2.008, 1.39, 0.265], [3.399, 6.152, 4.377], [8.349, 8.26, 0.96], [1.849, 3.86, 7.23], [6.049, 4.235, 0.211]], "La": [[5.673, 8.618, 9.977], [10.977, 5.857, 2.049], [5.031, 1.557, 10.199], [5.231, 5.332, 7.715], [8.108, 2.818, 7.775], [6.721, 10.948, 2.059], [8.708, 5.847, 9.851], [11.04, 10.534, 2.123], [2.98, 0.629, 4.582], [8.201, 5.076, 4.893], [2.448, 7.617, 7.808], [5.113, 8.641, 4.679]], "O": [[8.966, 9.47, 2.08], [3.556, 3.908, 7.452], [0.341, 1.863, 0.363], [1.057, 9.736, 8.494], [7.034, 7.18, 0.343], [10.765, 4.906, 11.078], [6.601, 8.613, 2.611], [7.685, 9.717, 11.061], [6.962, 9.238, 5.885], [9.926, 10.649, 5.991], [9.785, 7.597, 0.098], [1.247, 3.675, 2.832], [1.779, 8.647, 0.923], [1.224, 5.529, 7.226], [2.586, 0.71, 9.902], [1.306, 7.283, 9.808], [7.604, 0.953, 6.495], [1.398, 3.078, 5.716], [4.67, 0.866, 8.069], [6.861, 6.907, 4.369], [4.424, 6.942, 3.178], [8.62, 1.237, 0.976], [4.0, 10.147, 6.271], [6.01, 4.088, 9.599], [3.912, 6.779, 5.954], [7.647, 4.746, 0.769], [10.589, 10.346, 11.006], [10.636, 8.279, 3.512], [8.549, 6.907, 2.445], [4.859, 5.17, 1.098], [9.565, 3.943, 2.855], [1.59, 0.501, 6.756], [3.114, 2.755, 0.427], [7.318, 1.954, 3.534], [7.254, 1.226, 9.496], [2.181, 0.296, 1.629], [3.712, 9.257, 8.874], [9.461, 9.879, 8.695], [5.133, 1.279, 5.324], [10.641, 1.255, 3.749], [6.652, 4.451, 3.161], [9.072, 5.081, 7.344], [2.174, 5.599, 1.297], [10.619, 5.274, 4.882], [6.139, 2.601, 0.921], [4.049, 2.299, 3.106], [3.992, 6.58, 9.421], [7.092, 7.18, 8.398], [1.783, 6.718, 3.927], [6.386, 3.936, 6.039], [4.854, 10.722, 0.389], [1.877, 9.654, 3.826], [10.055, 1.325, 8.841], [7.986, 10.512, 3.982], [0.736, 8.047, 6.138], [9.038, 7.547, 5.803], [9.99, 7.442, 8.411], [4.332, 8.08, 0.732], [9.387, 2.802, 5.585], [6.753, 9.901, 8.304], [3.778, 4.486, 4.135], [1.044, 3.191, 8.628], [8.972, 3.556, 9.751], [4.468, 10.338, 3.175]], "Zr": [[10.969, 8.701, 9.881], [6.343, 6.459, 2.314], [5.554, 2.972, 4.336], [5.942, 11.041, 6.814], [10.87, 3.183, 10.095], [11.054, 3.236, 4.348], [8.076, 2.998, 1.921], [3.077, 3.905, 2.137], [8.891, 0.886, 4.892], [2.947, 10.906, 8.097], [10.538, 6.32, 6.687], [10.929, 11.096, 7.591], [8.393, 8.462, 3.979], [3.459, 9.737, 1.528], [8.174, 8.616, 7.498], [2.808, 6.967, 0.02], [8.772, 0.194, 10.236]]}}, "run_times": ["melt and quench on the learned potential PET-MAD-S 1.6 (with VASP's single points, to correct its pressure), 6 runs (99 to 102 atoms): 5,874 to 9,564 s each on 4 vCPUs (AMD EPYC, Intel Xeon).", "r²SCAN+rVV10 relaxation in VASP, 6 runs (99 to 102 atoms): 612 to 2,070 s each on 16 vCPUs (AMD EPYC, Intel Xeon).", "r²SCAN response to a field in VASP, 4 runs (99 to 102 atoms): 3,544 to 5,866 s each on 16 vCPUs (AMD EPYC).", "r²SCAN+rVV10 force constants in VASP, 4 runs (99 to 102 atoms): 1,568 to 2,455 s each on 16 vCPUs (AMD EPYC, Intel Xeon).", "r²SCAN+rVV10 elastic constants in VASP, 6 runs (99 to 102 atoms): 2,289 to 7,631 s each on 16 vCPUs (AMD EPYC).", "HSE06 levels in VASP, 4 runs (99 to 102 atoms): 331 to 592 s each on 16 vCPUs (AMD EPYC, Intel Xeon).", "r²SCAN optical spectrum in VASP, 4 runs (99 to 102 atoms): 882 to 1,525 s each on 16 vCPUs (AMD EPYC, Intel Xeon)."]}